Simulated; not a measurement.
{"formula": "Fe2CuAl2", "space_group": "R-3m", "property": "orbital make-up of the electronic states", "method": {"name": "r²SCAN, with Löwdin's projections of the states", "program": "our DFT code", "known_error": "In our tests on 61 crystals, our DFT code and VASP agreed within 0.05 eV on a centre and 1 point on a share nine times in ten, but another choice of orbitals often changes a share by 10 to 60% of itself, and typically moves a centre by 0.1 eV, or by 0.3 for an early metal's d and 0.7 for a metal's p."}, "notes": ["Our DFT code projects the states on free atoms' orbitals, made orthogonal by Löwdin's method, and our own script averages over energy, so counts and shares are approximate.", "A shell's centre is the mean energy of the middle 80% of its filled states, over all its element's atoms, and its marks are the means around their 10% and 90% points. Its count includes its share of the bonds, so a formally empty shell has one too.", "Energies are from the Fermi level, and states are counted down to −12 eV, or −17 for Al 3p. A shell may have gaps between its marks, so its centre is a mean and needn't be a level. Weight in a distant band can pull a mark far out, and the centre too.", "Densities of states are of both spins, and are converged to about 5%, except beside narrow peaks and in dips. Those at the Fermi level are averaged over about 0.1 eV, so beside a steep edge they take in its tail.", "The rest of the states lies in shells that aren't named, such as most elements' outer s, or in no orbital, as between the atoms. Most metals' empty p shells aren't projected on, so their neighbours' counts and shares take in part of that weight.", "The remaining notes are on the crystal's structure and ground state.", "r²SCAN puts the magnetic metals Cr, Fe and Co too low in energy beside many of their compounds, so one that has been made can seem unstable, most of all where that element is among its competing phases.", "r²SCAN can give a metal moments that are too large, or that the real one lacks, and can choose the wrong order."], "values": {"filled_shells": {"Fe 3d": {"electrons_per_atom": 6.8, "centre_eV": -2.41, "lower_mark_eV": -4.5, "upper_mark_eV": -0.8}, "Cu 3d": {"electrons_per_atom": 9.7, "centre_eV": -4.0, "lower_mark_eV": -5.0, "upper_mark_eV": -2.6}, "Al 3p": {"electrons_per_atom": 2.6, "centre_eV": -4.11, "lower_mark_eV": -7.9, "upper_mark_eV": -0.9}}, "states_at_the_fermi_level_per_eV_per_atom": 0.37, "mean_states_per_eV_per_atom_in_ranges_from_the_fermi_level": {"−1.5 to 0 eV": 0.72, "−0.3 to 0 eV": 0.48, "0 to 0.3 eV": 0.32, "0 to 1.5 eV": 0.41}, "shares_at_the_fermi_level_percent": {"Fe 3d": 52, "Al 3p": 27, "Cu 3d": 6, "the rest": 14}, "states_at_the_fermi_level_per_eV_per_atom_of_its_element": {"Fe 3d": 0.48, "Cu 3d": 0.11, "Al 3p": 0.25}}, "structure": {"cell": {"a": 4.086, "c": 13.001}, "sites": [["Fe", "6c", 0, 0, 0.193], ["Cu", "3a", 0, 0, 0], ["Al", "6c", 0, 0, 0.3977]], "relaxed_in": "r²SCAN", "starting_structure": "a calculated one from the Alexandria database"}, "ground_state": {"method": "r²SCAN", "program": "our DFT code", "energy_above_hull_meV_per_atom": 43, "magnetic_order": "antiferromagnetic"}, "notes_on_the_results": {"notes": ["Within 1.5 eV of the Fermi level the density of states, per eV and atom and averaged over about 0.1 eV, is highest (1.29) at −1.35 eV. Within 1.5 eV of the Fermi level it is lowest (0.32) at +0.10 eV."]}, "run_times": {"this_property": ["Our DFT code, r²SCAN single point with density of states (10 atoms, 10×10×10 k-mesh, 19×19×19 k-mesh for the density of states, spin-polarised): 42 s on 16 vCPUs (AMD EPYC)."]}}